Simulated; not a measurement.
{"formula": "Cu6Zn3Sn3Se4S8", "space_group": "Cm", "property": "point defect", "of": {"defect": "F on S's site", "site": ["S", "4b", 0.2141, 0.2437, 0.9275]}, "method": {"name": "DD-RSH-CAM supercell at one k-point, with the atoms held where r²SCAN left them after a search in PBEsol, and corrected for its size", "program": "VASP 6.6.1, with our DFT code for the band gap and the permittivities, our DFT code for the step to the valence-band top, and pydefect 0.10.1 for the correction", "known_error": "Seventeen donors' levels were 0.19 eV from measured ones on average, but the six deeper than 0.1 eV were 0.4 off and the worst 1.7. Any check of this hybrid's levels against measurement, here or in the notes, used r²SCAN's step from the supercell's highest filled level to the valence-band top. None was repeated with the hybrid's own step, which is used here. That step is calculated in our DFT code, and is taken to be the same in VASP."}, "notes": ["Only the nearest neighbours are listed, so longer bonds may be left out.", "The remaining notes are on the crystal's structure and ground state.", "r²SCAN puts Cu's and Ag's filled d levels too high, so such a compound's gap is typically 0.6 to 1.1 eV too narrow, and can close."], "caution": "Some of these results are doubtful; see the notes after them.", "structure": {"cell": {"a": 7.799, "b": 7.742, "c": 17.033, "beta": 103.3}, "sites": [["Cu", "4b", 0, 0.2345, 0], ["Cu", "4b", 0.1628, 0.2498, 0.3289], ["Cu", "4b", 0.3354, 0.2361, 0.6698], ["Zn", "2a", 0.1785, 0, 0.8422], ["Zn", "2a", 0.507, 0, 0.5133], ["Zn", "2a", 0.8412, 0, 0.1723], ["Sn", "2a", 0.0023, 0, 0.5086], ["Sn", "2a", 0.3323, 0, 0.1702], ["Sn", "2a", 0.6662, 0, 0.8401], ["Se", "2a", 0.2189, 0, 0.4168], ["Se", "2a", 0.5495, 0, 0.0791], ["Se", "2a", 0.695, 0, 0.4161], ["Se", "2a", 0.8852, 0, 0.7499], ["S", "2a", 0.0335, 0, 0.084], ["S", "2a", 0.3686, 0, 0.7529], ["S", "4b", 0.0493, 0.2551, 0.5973], ["S", "4b", 0.2141, 0.2437, 0.9275], ["S", "4b", 0.3772, 0.2565, 0.2578]], "relaxed_in": "r²SCAN", "starting_structure": "a calculated one from the Materials Project"}, "values": {"host_band_gap_eV": 1.23, "stable_charges": [1, -1], "transition_levels": [{"charges": "+1/-1", "above_valence_band_eV": 0.87, "below_conduction_band_eV": 0.36}]}, "ground_state": {"method": "r²SCAN", "program": "our DFT code", "energy_above_hull_meV_per_atom": 18, "magnetic_order": "none"}, "notes_on_the_results": {"notes": ["Those differ slightly, which adds to the error of any difference between the runs, and can by itself fail a check.", "Charges from +1 to −1 were calculated, in a supercell of 96 atoms whose images lie 11.0 Å apart. There, at one mean-value k-point, away from Γ, VASP relaxed 13 defect structures with PBEsol, and then, with r²SCAN, the best at each charge that the defect held. A relaxation stops, often at its first step in the second functional, once it is predicted to gain under 4 meV more in the first or 8 meV in the second, and that gain is counted. One that runs out of steps may have up to 50 meV left. The size correction (after Kumagai and Oba) uses a static permittivity of 10.9 to 12.0 by axis, from our DFT code's perturbation theory with r²SCAN. That functional gives this crystal a direct gap of only 0.19 eV, so the permittivity is a rough one, from a coarse k-mesh that avoids the points of high symmetry. Of three sites it is on the one that is lowest at a charge of +1, by 0.03 and 0.18 eV in PBEsol. Its other charges were started only there, and on another site its levels may differ. Of the five sites that S has, only three were calculated.", "VASP then ran DD-RSH-CAM on three of the defect's structures and on the perfect cell, with the atoms held. Those are the states that were stable in r²SCAN or might become so, and the hybrid hasn't tested any other charge. The valence-band top is the perfect cell's highest level, moved by DD-RSH-CAM's own step from its k-point to the true top, and the gap of 1.2 eV is DD-RSH-CAM's by our DFT code. These values leave out spin–orbit coupling, which hardly changes the ground state's gap. The step from the perfect cell's highest filled level to the valence-band top is 0.23 eV, by two DD-RSH-CAM runs in our DFT code on r²SCAN's structures: the perfect supercell at its one k-point, and the crystal's own cell on a k-mesh. Having only one k-point shifts that level, usually downwards through the exact exchange, and counting the step from it cancels that error. DD-RSH-CAM's share of exact exchange falls from 100% at short range to 9% at long range, which is the inverse of the crystal's electronic permittivity, and is half way between at 0.4 Å. In our tests DD-RSH-CAM gives Cu₂O its measured gap, but makes those of CuCl, CuBr and CuI 0.5 to 0.8 eV too wide.", "As the Fermi level rises through the gap, the defect's charge goes from +1 to −1. (+1/−1) lies 0.87 eV above the valence-band top and 0.36 eV below the conduction-band bottom. It takes more than one electron at once (negative U), and there the charge 0 lies 0.14 eV higher.", "Counting from the valence-band top, the study from r²SCAN's energies, in HSE06's gap of 0.9 eV, has (+1/−1) unsettled at 0.60 eV.", "At a charge of +1, it has 1 Sn at 2.09 Å and 1 Zn at 2.14 Å, where S had 2 Cu at 2.29 Å, 1 Zn at 2.36 Å and 1 Sn at 2.46 Å (of which 2 Cu are now 3.35 to 3.45 Å away), and lies 0.7 Å off the site. At a charge of −1, it has 1 Zn at 1.93 Å and 1 Cu at 2.26 Å, where S had 2 Cu at 2.29 Å, 1 Zn at 2.36 Å and 1 Sn at 2.46 Å (of which 1 Cu is now 3.47 Å away and 1 Sn is now 2.71 Å away), and lies 1.0 Å off the site.", "Not every starting structure settled in the search for a distortion that traps an electron at a charge of +1, so a lower state at a charge of 0 may have been missed.", "The remaining notes are on the crystal's structure and ground state.", "The ground state's band edges weren't searched for again with spin–orbit coupling, so its gap with that may be too wide."]}, "run_times": {"this_property": ["Our DFT code, r²SCAN DFPT permittivity and Born charges with their ground state (24 atoms, 80 k-points, further k-points of its own for the field's response): 6.5 min on 16 vCPUs (AMD EPYC).", "Our DFT code, RPA@r²SCAN dielectric matrix at one q-point with its ground state (24 atoms, 2 k-points, 2,088 empty bands, 100 eV screening cutoff): 1.9 min on 16 vCPUs (AMD EPYC).", "Our DFT code, DD-RSH-CAM single point (24 atoms, 48 k-points): 12 min on 32 vCPUs (AMD EPYC).", "Our DFT code, DD-RSH-CAM's screened stand-in single point with band energies (24 atoms, 48 k-points, bands at 1 k-point): 10 min on 32 vCPUs (AMD EPYC).", "Our DFT code, r²SCAN single point (24 atoms, 24 k-points): 33 s on 4 vCPUs (AMD EPYC).", "Our DFT code, HSE06 single point with band energies, 2 runs (24 atoms, 48 k-points): 6.8 min (bands at 1 k-point) and 8.6 min (bands at 5 k-points) on 32 vCPUs (AMD EPYC).", "Our DFT code, HSE06 single point (24 atoms, 48 k-points): 6.0 min on 32 vCPUs (AMD EPYC).", "Our DFT code, r²SCAN single point with band energies (24 atoms, 48 k-points, bands at 4 k-points): 16 s on 16 vCPUs (AMD EPYC).", "Our DFT code, r²SCAN DFPT permittivity and Born charges with their ground state (24 atoms, 18 k-points): 13 min on 16 vCPUs (AMD EPYC).", "Our DFT code, r²SCAN DFPT Γ-point phonons with their ground state (24 atoms, 18 k-points): 2.9 h on 16 vCPUs (AMD EPYC).", "pydefect, finite-size charge corrections, 17 runs: 2 to 3 s each on 4 vCPUs, summing to 48 s.", "Our DFT code, DD-RSH-CAM single point of the perfect supercell for the step to the valence-band top (96 atoms, 1 k-point): 67 s on 16 vCPUs (Intel Xeon).", "Our DFT code, DD-RSH-CAM single point with band edges for the step to the valence-band top (24 atoms, 50 k-points): 73 s on 16 vCPUs (Intel Xeon).", "Its runs, timed or not, include those on the perfect crystal, and the semilocal search for the defect's structures."]}}